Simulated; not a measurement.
{"formula": "ZrV2O7", "space_group": "Pa-3", "property": "refractive index and optical absorption", "method": {"name": "r²SCAN by independent particles, moved to HSE06's gap, without excitons, local fields, phonons or spin–orbit coupling", "program": "dft", "known_error": "In our tests on 54 crystals with direct gaps over 1.2 eV, it missed the refractive index measured below the gap by 3% on average, while Abbe numbers were about a quarter too high, and absorption near the edge was often only half the measured."}, "notes": ["The onsets share the error of HSE06's gap. In our tests on 35 oxides of early transition metals to which it gave over 4 eV, HSE06's gap was always wider than the measured one, mostly an edge of absorption, by 1.0 eV on average.", "The remaining notes are on the crystal's structure and ground state.", "In our tests on thirteen oxides of pentavalent V, the gap in r²SCAN was from 13% narrower than the measured one to 30% wider, and more often wider."], "values": {"refractive_index_at_long_wavelengths": 1.95, "electronic_permittivity": 3.8, "refractive_index_at_589_nm": 2.02, "abbe_number": 17, "onset_of_direct_absorption_at_1_per_μm_eV": 4.16, "onset_above_band_gap_eV": 0.11, "onset_of_direct_absorption_at_10_per_μm_eV": 4.4, "direct_absorption_at_589_nm_per_μm": 0, "efficiency_of_an_ideal_solar_cell_0.5_μm_thick_by_direct_absorption_percent": 0.0}, "structure": {"cell": {"a": 8.914}, "sites": [["Zr", "4a", 0, 0, 0], ["V", "8c", 0.3858, 0.3858, 0.3858], ["O", "4b", 0.5, 0.5, 0.5], ["O", "24d", 0.0635, 0.7051, 0.4082]], "relaxed_in": "r²SCAN", "starting_structure": "a calculated one from the Materials Project"}, "ground_state": {"method": "r²SCAN", "program": "dft", "energy_above_hull_meV_per_atom": 0, "magnetic_order": "none"}, "notes_on_the_results": {"notes": ["Every transition is moved up by 1.07 eV, which makes the least direct gap 4.08 eV, as in HSE06. The band gap in HSE06 is 4.05 eV, and without phonons nothing is absorbed between the two.", "The transition across r²SCAN's least direct gap, at Γ, is forbidden or nearly so: its Kane energy 2|p|²/m is under 0.01 eV. The first transition at that point whose mean Kane energy is 1 eV or more lies 0.26 eV higher.", "Up to 11 eV, the mean ε₂, smoothed, has peaks of 5.6 at 5.0 eV, 6.0 at 5.8 eV and 3.7 at 8.8 eV."]}, "run_times": {"this_property": ["HSE06 single point with band energies (40 atoms, 3×3×3 k-mesh, bands at 1 k-point): 2.3 min on 32 vCPUs (AMD EPYC).", "r²SCAN single point with independent-particle optics (40 atoms, 32 k-points, 200 empty bands): 2.5 min on 16 vCPUs (AMD EPYC).", "r²SCAN single point with independent-particle optics (40 atoms, 32 k-points, 1 k-point for the optics, 128 empty bands): 27 s on 4 vCPUs (AMD EPYC).", "Together these used 1.9 vCPU-hours."]}}